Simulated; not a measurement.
{"material": "amorphous SiO₂/largely crystalline HfO₂ with an oxide layer of 75% Al and 25% Ge", "family": "dipole layers between amorphous silica and largely crystalline hafnia", "design": {"dopant": "Ge", "codopant": "Al", "share": 75}, "added_cations_1e14_per_cm2": {"Al": 5.44, "Ge": 1.81}, "method": "Learned potentials made this structure. NEP89 quenched the two films, and PET-MAD relaxed them, and then, with every mass set to 25 u, melted the middle of the stack at 5000 K, held it at 3200 K for 4.5 ps, cooled it to 1400 K in 9 ps and then to 100 K, and relaxed it. r²SCAN at 500 eV (PAW, Γ point, dipole correction) then relaxed it for up to 12 steps, towards 0.12 eV/Å. Atoms tagged 0 stayed where the potentials put them, and those tagged 2 moved as one body. The undoped stacks' and crystalline oxides' values were calculated beforehand in the DFT code, with the same PAW files. A threshold shift is the vacuum step of a blank, which is the same stack with a layer of HfO₂, less this stack's.", "check_against_measurements": "This method missed its check: for six elements, differences between mean shifts were 0.32 V off, where 0.25 was allowed and predicting no change gives 0.44. That supports a large change's direction, and not its size. The other quantities are unchecked. Measured with Al alone, in other stacks: +40 mV for each 10¹⁴/cm² (Suarez-Segovia et al., IEEE Electron Device Letters), and +0.12 V for 0.56 nm of its oxide (Zheng et al., IEEE Transactions on Electron Devices, 2022). No measured shift was compared for Ge.", "limits": "There is no silicon channel, gate metal or fixed charge, and the layer was put at the interface by hand. The potentials have no explicit long-range electrostatics. PET-MAD's energies favour large dipoles more than r²SCAN's do, so it probably exaggerates differences between layers. The slab's free faces can set its gap. The melt's height is fixed by an assumed volume for each oxide, which the added thickness mostly repeats.", "note": "This is one small glass. Its step scatters from glass to glass by 0.6 to 1.2 V, depending on the layer, so only the mean of many is a prediction. A state's shares are as the DFT code divides it among the atoms, and another division would give other shares.", "zero_of_the_shifts": "The blank only adds HfO₂ to HfO₂, which should shift nothing, yet its vacuum step lies 0.26 ± 0.05 V from that of the stack with no layer, for an unknown cause. So the zero of these shifts is unsure by about that much, and those from the blank were mostly more negative than the measured ones.", "threshold_shift_of_all_cells_V": {"mean": 0.224, "standard_error": 0.083, "cells": 125, "mean_from_the_stack_with_no_layer": 0.476}, "r2SCAN": {"vacuum_step_hafnia_less_silica_eV": -2.335, "slab_gap_eV": 3.442, "highest_filled_state_shares": {"O": 0.93, "Si": 0.07, "Hf": 0.0, "Al": 0.0, "Ge": 0.0}, "lowest_empty_state_shares": {"O": 0.4, "Si": 0.0, "Hf": 0.6, "Al": 0.0, "Ge": 0.0}, "threshold_shift_V": 1.233, "largest_force_left_eV_per_angstrom": 0.093, "dopants": {"Al": {"effective_coordination_number": 3.96, "oxygen_bond_angstrom": 1.774, "share_of_its_oxygens_on_Si": 0.39, "share_of_its_oxygens_on_Hf": 0.39}, "Ge": {"effective_coordination_number": 3.96, "oxygen_bond_angstrom": 1.761, "share_of_its_oxygens_on_Si": 0.25, "share_of_its_oxygens_on_Hf": 0.5}}, "Si_O_Si_bridges": 42, "oxygens_on_one_Si": 11, "O_O_bonds": 0}, "structure_from_the_learned_potentials": {"cell_angstrom": [10.5, 10.5, 28.0], "elements": "O Si O Si O O Si Si O Si O Si O O O O Si O O O O Si Si O O O Si O O O O O Si O O O O Si O O O O Si O O Si Si Si O O O Si O O Si O O O O O O Si Si O O O O O Si Si Si Si O O O O O Hf O Hf O Hf O O O O Hf O O O Hf O O O Hf Hf O O O O O Hf O O O Hf O O O O O Hf Hf Hf Hf Hf Hf O O Hf O O O O Hf Hf O Hf O O Hf O Hf O O O O Hf Hf Hf O O O O O O Al O O Al Al Ge O O O O Al Al Ge O Al O O O O", "tags": "110001111000001110101000011001101010100010010100000011001001111111111100121211121111221212211211111221221222122112122122212212122222111122121211111111111111111111111", "positions_angstrom": [[1.178, 1.998, 14.661], [7.596, 2.731, 11.233], [5.775, 4.204, 5.424], [0.482, 7.724, 6.068], [7.397, 4.171, 7.434], [2.826, 3.9, 9.925], [6.754, 10.4, 11.5], [1.225, 7.378, 11.611], [7.494, 4.054, 12.274], [7.151, 4.893, 5.987], [1.87, 5.605, 8.303], [2.647, 4.184, 8.313], [4.549, 8.046, 6.326], [10.038, 4.964, 7.299], [7.263, 2.828, 9.6], [5.387, 5.8, 10.936], [5.301, 6.8, 9.803], [0.224, 9.252, 5.523], [7.86, 7.687, 9.599], [6.677, 8.81, 7.438], [6.615, 1.528, 11.729], [1.114, 0.074, 5.976], [10.056, 5.0, 5.668], [2.691, 8.866, 8.229], [0.391, 0.531, 7.344], [1.183, 1.2, 11.634], [1.697, 4.244, 11.085], [0.072, 7.45, 7.643], [1.223, 1.496, 5.195], [9.841, 5.926, 9.622], [3.438, 3.384, 14.711], [8.544, 4.627, 5.163], [3.237, 9.047, 9.764], [0.797, 4.043, 5.187], [1.863, 3.757, 12.627], [3.434, 2.932, 5.479], [6.864, 10.082, 9.875], [5.918, 7.465, 6.957], [4.088, 4.281, 7.578], [10.306, 6.548, 5.185], [9.963, 5.574, 16.722], [8.363, 1.619, 7.529], [0.286, 5.98, 8.324], [0.421, 3.462, 10.477], [2.669, 10.062, 6.029], [7.988, 5.455, 12.969], [9.507, 0.617, 8.151], [7.537, 9.067, 8.784], [5.611, 6.534, 8.249], [2.092, 7.518, 6.016], [8.942, 9.605, 8.256], [4.738, 3.371, 6.382], [9.082, 2.197, 11.663], [9.98, 1.128, 9.581], [7.131, 2.637, 7.919], [1.788, 3.089, 7.441], [8.248, 6.44, 11.751], [5.706, 2.26, 7.152], [6.842, 6.506, 6.02], [8.908, 3.645, 15.502], [5.542, 9.691, 12.272], [10.483, 1.934, 10.872], [10.004, 4.846, 15.219], [4.685, 8.274, 9.83], [1.47, 5.826, 11.233], [2.267, 8.211, 10.729], [8.096, 9.876, 12.221], [3.358, 0.043, 10.271], [1.913, 3.327, 14.162], [9.056, 7.032, 10.51], [1.808, 2.898, 5.804], [3.081, 8.616, 6.663], [10.284, 0.339, 16.96], [1.86, 8.787, 22.832], [1.706, 5.199, 18.921], [5.36, 8.785, 22.828], [7.044, 5.081, 17.291], [0.051, 6.69, 18.615], [8.736, 7.768, 18.784], [3.611, 2.387, 22.395], [7.162, 2.531, 17.017], [3.678, 1.315, 18.725], [1.753, 10.473, 19.061], [3.703, 5.171, 17.225], [3.613, 3.857, 21.004], [7.112, 3.856, 21.013], [5.354, 3.904, 17.536], [1.869, 6.344, 22.777], [1.672, 9.765, 15.534], [0.11, 3.86, 21.016], [7.109, 2.383, 22.399], [7.047, 10.292, 17.207], [3.544, 7.945, 17.098], [8.859, 6.343, 22.784], [3.586, 6.606, 18.658], [0.109, 1.435, 18.718], [4.928, 0.681, 14.815], [5.387, 7.75, 18.794], [1.834, 7.683, 18.951], [1.864, 3.536, 22.824], [7.114, 1.131, 20.813], [5.27, 9.176, 17.312], [3.618, 6.385, 20.818], [0.102, 1.134, 20.818], [5.428, 8.622, 15.003], [5.363, 4.974, 21.301], [0.108, 9.105, 21.019], [7.113, 6.383, 20.822], [5.343, 5.207, 19.17], [3.608, 9.105, 21.012], [8.858, 3.534, 22.832], [8.76, 3.897, 17.614], [2.047, 3.835, 17.434], [3.611, 7.636, 22.405], [1.951, 9.18, 17.429], [0.11, 7.639, 22.412], [8.86, 4.975, 21.308], [1.95, 2.47, 18.956], [5.361, 1.091, 22.765], [7.11, 7.635, 22.409], [3.609, 1.13, 20.813], [8.893, 10.418, 19.083], [7.112, 9.103, 21.014], [5.361, 6.341, 22.778], [8.828, 9.219, 17.324], [0.108, 2.387, 22.402], [8.788, 2.444, 19.022], [5.361, 10.219, 21.295], [0.112, 6.386, 20.827], [8.858, 8.786, 22.837], [1.858, 10.222, 21.301], [5.357, 3.533, 22.825], [7.064, 6.557, 18.68], [1.389, 7.636, 13.184], [3.68, 10.428, 17.292], [0.149, 3.06, 17.411], [1.858, 1.095, 22.769], [8.858, 10.223, 21.302], [7.112, 1.206, 18.699], [1.863, 4.976, 21.302], [3.7, 2.675, 17.197], [8.856, 1.092, 22.776], [1.117, 4.468, 15.147], [5.39, 10.437, 19.148], [8.378, 8.801, 14.972], [6.149, 3.036, 14.585], [4.687, 9.809, 13.759], [6.998, 6.246, 14.073], [8.916, 5.261, 19.155], [7.633, 2.365, 15.23], [8.789, 10.088, 13.748], [4.666, 2.236, 14.055], [10.252, 7.926, 11.122], [0.113, 8.186, 17.193], [9.435, 5.416, 13.819], [0.021, 10.09, 13.787], [1.554, 9.212, 13.853], [0.311, 0.622, 15.228], [6.969, 7.731, 15.006], [5.46, 2.488, 18.961], [2.87, 0.714, 11.809], [7.056, 7.709, 16.825], [3.948, 1.913, 12.511], [2.995, 9.922, 13.133], [8.664, 1.03, 14.786]]}, "structure_after_r2SCAN": {"cell_angstrom": [10.5, 10.5, 28.0], "elements": "O Si O Si O O Si Si O Si O Si O O O O Si O O O O Si Si O O O Si O O O O O Si O O O O Si O O O O Si O O Si Si Si O O O Si O O Si O O O O O O Si Si O O O O O Si Si Si Si O O O O O Hf O Hf O Hf O O O O Hf O O O Hf O O O Hf Hf O O O O O Hf O O O Hf O O O O O Hf Hf Hf Hf Hf Hf O O Hf O O O O Hf Hf O Hf O O Hf O Hf O O O O Hf Hf Hf O O O O O O Al O O Al Al Ge O O O O Al Al Ge O Al O O O O", "tags": "110001111000001110101000011001101010100010010100000011001001111111111100121211121111221212211211111221221222122112122122212212122222111122121211111111111111111111111", "positions_angstrom": [[0.759, 1.729, 14.42], [7.473, 2.567, 11.197], [5.775, 4.204, 5.424], [0.482, 7.724, 6.068], [7.397, 4.171, 7.434], [2.789, 3.824, 9.905], [6.589, 10.226, 11.376], [1.144, 7.275, 11.616], [7.169, 3.8, 12.263], [7.151, 4.893, 5.987], [1.87, 5.605, 8.303], [2.647, 4.184, 8.313], [4.549, 8.046, 6.326], [10.038, 4.964, 7.299], [7.183, 2.742, 9.591], [5.259, 5.581, 10.844], [5.155, 6.648, 9.777], [0.224, 9.252, 5.523], [7.865, 7.709, 9.61], [6.677, 8.81, 7.438], [6.56, 1.33, 11.714], [1.114, 0.074, 5.976], [10.056, 5.0, 5.668], [2.691, 8.866, 8.229], [0.391, 0.531, 7.344], [1.09, 1.188, 11.594], [1.625, 4.186, 10.999], [0.072, 7.45, 7.643], [1.223, 1.496, 5.195], [9.842, 5.917, 9.611], [2.98, 3.024, 14.694], [8.544, 4.627, 5.163], [3.119, 8.974, 9.779], [0.797, 4.043, 5.187], [1.688, 3.663, 12.529], [3.434, 2.932, 5.479], [6.686, 10.055, 9.751], [5.918, 7.465, 6.957], [4.088, 4.281, 7.578], [10.306, 6.548, 5.185], [9.589, 5.123, 16.545], [8.363, 1.619, 7.529], [0.286, 5.98, 8.324], [0.332, 3.439, 10.378], [2.669, 10.062, 6.029], [7.675, 5.242, 12.789], [9.507, 0.617, 8.151], [7.537, 9.067, 8.784], [5.611, 6.534, 8.249], [2.092, 7.518, 6.016], [8.942, 9.605, 8.256], [4.738, 3.371, 6.382], [9.002, 2.199, 11.654], [9.9, 1.075, 9.607], [7.131, 2.637, 7.919], [1.788, 3.089, 7.441], [8.031, 6.123, 11.528], [5.706, 2.26, 7.152], [6.842, 6.506, 6.02], [8.587, 3.25, 15.206], [5.378, 9.532, 12.156], [10.392, 1.935, 10.845], [9.624, 4.504, 15.019], [4.475, 8.074, 9.948], [1.492, 5.771, 11.16], [1.968, 8.267, 10.657], [7.922, 9.549, 11.96], [3.321, -0.031, 10.262], [1.526, 3.056, 13.98], [8.96, 6.925, 10.51], [1.808, 2.898, 5.804], [3.081, 8.616, 6.663], [9.776, -0.093, 16.667], [1.557, 8.14, 22.512], [1.434, 4.592, 18.574], [5.057, 8.138, 22.508], [6.791, 4.514, 17.007], [-0.24, 6.146, 18.331], [8.438, 7.181, 18.481], [3.308, 1.74, 22.074], [6.981, 1.957, 16.758], [3.423, 0.74, 18.409], [1.439, 9.862, 18.735], [3.446, 4.581, 16.9], [3.31, 3.21, 20.683], [6.809, 3.209, 20.692], [5.112, 3.311, 17.133], [1.566, 5.697, 22.456], [1.343, 9.589, 15.421], [-0.193, 3.213, 20.695], [6.806, 1.736, 22.078], [6.753, 9.732, 16.933], [3.28, 7.358, 16.8], [8.556, 5.696, 22.463], [3.299, 5.984, 18.339], [-0.184, 0.873, 18.418], [4.917, 0.541, 14.606], [5.098, 7.132, 18.536], [1.559, 7.084, 18.652], [1.561, 2.889, 22.504], [6.811, 0.484, 20.492], [5.003, 8.59, 17.103], [3.315, 5.738, 20.497], [-0.2, 0.487, 20.497], [5.141, 8.364, 14.796], [5.06, 4.327, 20.98], [-0.195, 8.458, 20.698], [6.81, 5.736, 20.501], [5.053, 4.589, 18.848], [3.306, 8.458, 20.691], [8.555, 2.887, 22.512], [8.505, 3.329, 17.367], [1.809, 3.244, 17.06], [3.308, 6.989, 22.084], [1.707, 8.608, 17.131], [-0.193, 6.992, 22.091], [8.557, 4.328, 20.987], [1.677, 1.863, 18.59], [5.058, 0.444, 22.444], [6.807, 6.988, 22.088], [3.306, 0.483, 20.492], [8.602, 9.813, 18.812], [6.809, 8.456, 20.693], [5.059, 5.694, 22.457], [8.542, 8.671, 17.045], [-0.194, 1.74, 22.082], [8.525, 1.871, 18.781], [5.058, 9.572, 20.974], [-0.191, 5.739, 20.506], [8.555, 8.14, 22.516], [1.556, 9.576, 20.98], [5.055, 2.886, 22.504], [6.774, 5.958, 18.386], [1.463, 7.498, 13.169], [3.442, 9.853, 16.989], [-0.134, 2.513, 17.093], [1.555, 0.448, 22.448], [8.556, 9.576, 20.981], [6.853, 0.63, 18.401], [1.56, 4.329, 20.982], [3.455, 2.067, 16.889], [8.553, 0.445, 22.455], [0.739, 4.174, 14.952], [5.106, 9.83, 18.863], [8.094, 8.425, 14.714], [5.722, 2.954, 14.784], [4.526, 9.646, 13.63], [6.587, 6.002, 13.767], [8.618, 4.672, 18.89], [7.279, 1.995, 14.971], [8.556, 9.706, 13.509], [4.366, 2.092, 14.009], [10.08, 7.709, 11.366], [-0.156, 7.692, 16.907], [9.073, 5.238, 13.706], [-0.223, 9.796, 13.573], [1.397, 9.116, 13.734], [-0.144, 0.371, 15.011], [6.642, 7.42, 14.747], [5.206, 1.885, 18.604], [2.754, 0.673, 11.731], [6.742, 7.184, 16.523], [3.828, 1.899, 12.393], [2.834, 9.914, 13.082], [8.346, 0.693, 14.472]]}, "run_times": ["melt and quench of 2 cells with the learned potential PET-MAD, 64 runs (165 atoms): 2,256 to 6,742 s each on 4 vCPUs (AMD EPYC, Intel Xeon).", "r²SCAN relaxation, 128 runs (165 atoms): 96 to 715 s each on 16 vCPUs (AMD EPYC, Intel Xeon).", "HSE06 single point, 4 runs (165 atoms): 383 to 537 s each on 16 vCPUs (AMD EPYC)."]}